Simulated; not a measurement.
{"material": "amorphous Ge₂₈Se₃₉Te₃₃", "family": "selector and phase-change alloys", "design": {"base": "Se", "second": "Te", "second_percent": 33, "third": "Ge", "third_percent": 28, "fourth": null, "fourth_percent": 0}, "nominal_atomic_percent": {"Ge": 28.0, "Se": 39.0, "Te": 33.0}, "method": "One cell of this glass, which learned potentials quenched from the melt and DFT then relaxed. One cell's values scatter about the glass's. The melts were cooled under a load, which was chosen to bring six trial glasses near their measured densities. So fast a quench leaves more disorder than a real glass has, and the composition may really crystallise or unmix. VASP then calculated the cells in r²SCAN+rVV10 at one k-point, without spin. A cell counts as relaxed if no force is over 0.15 eV/Å. A learned potential proposes how the ions follow a strain or a field, and directions in which it slides are pinned. That can leave one cell's modulus a fifth too high. The moduli are Voigt's averages, an upper bound. Neighbours are counted within 0.4 Å of the sum of their covalent radii but not across four-membered rings, and their means are over the atoms. The mean bond length averages each kind of bond's median. The formation energy is from the elements' crystals and molecules, whose runs had their own cutoff and k-meshes, with no correction. The electrons' responses are plain r²SCAN's. The spectrum is of independent electrons on a finer mesh, with the empty bands raised by HSE06's shift. Tauc's line is fitted where α is 100,000 to 400,000 per cm. The index is at 1550 nm, from that spectrum alone. The index leaves out the defects' absorption, below the Tauc gap or under 0.25 eV in r²SCAN. A nearly gapless cell's index can be a fifth from the others'.", "check_against_measurements": {"summary": "Against measurements on chalcogenide films and glasses, this method's mean error, and its root-mean-square error in a change, were: density 3% low and 4% (32 cases, and 1 with no value); Young's modulus 14% low and 20% (32 cases); index 7% high and 11% (18 cases); dielectric constant κ 4% high and 24% (8 cases, and 2 with no value); Tauc gap 22% low and 29% (27 cases). Over amorphous materials of all sorts, they were 1% high and 2% for 50 bond lengths, and 1% high and 13% for 53 coordination numbers. Between like materials the Tauc gap did no better than predicting no change. There were too few cases to judge dielectric constant κ. No formation energy or thermal conductivity was compared.", "properties": {"density": {"bar": "met", "least_change_taken_as_resolved": "10%"}, "Young's modulus": {"bar": "missed, with an error in a change of 20%, against a bar of 13% and 44% for predicting no change", "least_change_taken_as_resolved": "22%"}, "refractive index": {"bar": "missed, with an error in a change of 11%, against a bar of 3.5% and 22% for predicting no change", "least_change_taken_as_resolved": "13%"}, "mean bond length": {"bar": "missed, with an error in a change of 2.7% among films, against a bar of 2% and 22% for predicting no change", "least_change_taken_as_resolved": "4%"}, "mean coordination number": {"bar": "missed, with an error in a change of 13% (15% among films), against a bar of 10% and 69% for predicting no change", "least_change_taken_as_resolved": "17%"}}, "failed": {"Tauc gap, between like materials": "an error in a change of 29%, against a bar of 9% and 24% for predicting no change"}}, "atoms_in_the_cell": {"Ge": 28, "Se": 39, "Te": 33}, "density_g_per_cm3": 4.76, "youngs_modulus_gpa": 17.106, "mean_coordination": 2.64, "mean_bond_length_angstrom": 2.519, "formation_energy_ev_per_atom": -0.087, "static_dielectric_constant": 17.204, "refractive_index": 3.316, "tauc_gap_ev": 0.799, "bulk_modulus_gpa": 12.585, "shear_modulus_gpa": 6.716, "electronic_dielectric_constant": 10.389, "hse06_gap_between_levels_at_gamma_ev": 0.65, "failures": [], "structure_from_the_learned_potential": {"cubic_cell_side_angstrom": 14.737, "positions_angstrom": {"Ge": [[8.129, 13.166, 1.551], [9.503, 8.197, 2.094], [6.858, 13.11, 4.907], [7.509, 1.449, 3.212], [1.603, 10.756, 0.015], [3.678, 3.981, 5.331], [3.758, 7.965, 12.876], [2.601, 4.823, 13.981], [6.04, 10.327, 2.455], [5.25, 6.117, 7.904], [4.131, 11.547, 12.052], [7.283, 6.496, 9.339], [0.07, 0.229, 6.375], [6.615, 3.408, 10.741], [13.777, 11.165, 3.736], [14.577, 0.271, 9.427], [6.691, 14.635, 11.271], [10.97, 11.544, 14.303], [14.01, 2.137, 12.245], [1.56, 5.235, 5.828], [3.659, 4.312, 8.649], [10.566, 8.105, 13.174], [5.157, 9.116, 9.552], [12.957, 9.473, 0.995], [1.038, 14.031, 3.216], [1.508, 1.582, 0.547], [7.76, 13.753, 8.46], [10.98, 7.06, 5.296]], "Se": [[6.574, 0.187, 1.419], [1.866, 11.905, 12.592], [14.012, 4.532, 12.491], [2.489, 14.324, 1.38], [1.366, 11.89, 4.071], [6.373, 0.671, 5.191], [4.568, 11.405, 9.706], [5.956, 0.524, 9.022], [13.5, 14.656, 2.78], [13.744, 1.798, 7.793], [11.283, 6.768, 2.909], [7.297, 5.525, 11.495], [4.645, 6.03, 13.962], [1.482, 4.995, 11.844], [5.627, 5.371, 5.678], [3.757, 2.468, 7.143], [4.096, 9.179, 1.718], [10.751, 10.338, 1.744], [6.803, 12.069, 7.049], [3.348, 2.554, 14.138], [4.21, 3.328, 10.749], [9.86, 1.228, 3.44], [3.651, 7.572, 10.54], [8.295, 12.999, 10.657], [7.446, 1.888, 12.364], [1.141, 1.523, 10.926], [7.254, 11.181, 0.603], [5.057, 11.969, 3.854], [14.433, 8.866, 2.622], [5.242, 9.788, 13.228], [8.926, 12.733, 3.779], [14.299, 0.788, 14.186], [1.319, 13.78, 8.027], [7.515, 8.795, 9.879], [4.707, 8.369, 7.347], [12.597, 7.617, 14.321], [1.737, 0.91, 4.832], [9.679, 14.66, 7.476], [10.178, 10.351, 12.437]], "Te": [[1.303, 8.294, 13.653], [11.652, 8.665, 9.272], [11.548, 1.522, 11.632], [7.713, 2.854, 8.435], [4.452, 7.461, 3.674], [1.795, 7.572, 4.683], [10.976, 6.616, 11.064], [4.896, 13.87, 12.904], [8.921, 5.459, 5.595], [12.806, 13.833, 5.086], [8.594, 7.209, 14.61], [4.078, 3.246, 2.875], [1.416, 9.481, 7.223], [6.816, 3.875, 2.7], [10.463, 3.703, 2.939], [1.325, 5.438, 8.426], [7.459, 8.507, 3.773], [10.645, 3.8, 13.263], [13.497, 9.775, 6.085], [13.934, 4.366, 5.046], [1.008, 5.747, 1.062], [10.215, 12.089, 7.327], [12.169, 3.545, 0.802], [0.804, 3.283, 2.44], [13.638, 11.725, 14.605], [14.027, 8.584, 10.829], [9.423, 5.265, 8.313], [12.799, 13.566, 10.641], [10.449, 9.563, 5.518], [9.925, 13.89, 14.556], [12.859, 6.16, 6.914], [0.713, 10.605, 9.67], [12.886, 11.854, 8.177]]}}, "structure_relaxed_by_dft": {"cubic_cell_side_angstrom": 14.817, "positions_angstrom": {"Ge": [[8.236, 13.174, 1.542], [9.561, 8.272, 2.131], [6.816, 13.113, 4.851], [7.504, 1.395, 3.206], [1.608, 10.741, 0.154], [3.65, 4.082, 5.299], [3.795, 7.962, 12.945], [2.567, 4.843, 14.071], [6.127, 10.308, 2.366], [5.288, 6.143, 7.891], [4.227, 11.534, 12.159], [7.292, 6.537, 9.365], [0.089, 0.239, 6.441], [6.638, 3.411, 10.715], [13.867, 11.132, 3.887], [14.551, 0.348, 9.505], [6.749, 14.679, 11.216], [11.118, 11.535, 14.419], [14.023, 2.208, 12.364], [1.626, 5.456, 5.831], [3.678, 4.384, 8.665], [10.724, 8.17, 13.226], [5.151, 9.135, 9.608], [13.059, 9.449, 1.175], [1.018, 14.058, 3.259], [1.431, 1.582, 0.577], [7.749, 13.821, 8.344], [11.088, 7.168, 5.352]], "Se": [[6.723, 0.147, 1.323], [2.002, 11.898, 12.832], [14.056, 4.593, 12.669], [2.44, 14.402, 1.393], [1.404, 11.884, 4.019], [6.256, 0.585, 5.097], [4.546, 11.418, 9.786], [5.938, 0.501, 9.006], [13.566, 14.683, 2.866], [13.783, 1.838, 7.794], [11.279, 6.769, 2.949], [7.392, 5.497, 11.504], [4.668, 5.98, 13.953], [1.441, 5.047, 11.95], [5.647, 5.419, 5.628], [3.748, 2.563, 7.123], [4.19, 9.148, 1.583], [10.863, 10.394, 1.834], [6.718, 12.115, 7.006], [3.243, 2.556, 14.201], [4.238, 3.384, 10.761], [9.842, 1.204, 3.621], [3.577, 7.654, 10.596], [8.35, 13.057, 10.52], [7.447, 1.871, 12.329], [1.039, 1.647, 10.972], [7.389, 11.192, 0.551], [5.077, 11.943, 3.732], [14.523, 8.774, 2.81], [5.353, 9.738, 13.263], [8.929, 12.736, 3.802], [14.344, 0.767, 14.258], [1.276, 13.924, 8.169], [7.499, 8.823, 9.986], [4.738, 8.407, 7.39], [12.688, 7.666, 14.467], [1.773, 0.828, 4.894], [9.609, 14.785, 7.316], [10.407, 10.427, 12.453]], "Te": [[1.367, 8.276, 13.829], [11.68, 8.873, 9.427], [11.538, 1.663, 11.738], [7.645, 2.876, 8.379], [4.515, 7.442, 3.545], [2.017, 7.864, 4.813], [11.146, 6.682, 11.118], [5.013, 13.878, 12.914], [9.067, 5.516, 5.629], [12.926, 13.807, 5.196], [8.691, 7.369, 14.664], [4.034, 3.295, 2.838], [1.548, 9.683, 7.391], [6.801, 3.81, 2.62], [10.513, 3.615, 3.006], [1.395, 5.602, 8.448], [7.449, 8.462, 3.737], [10.711, 3.961, 13.303], [13.708, 9.778, 6.278], [14.085, 4.551, 5.09], [1.026, 5.825, 1.1], [10.286, 12.23, 7.255], [12.145, 3.488, 0.82], [0.716, 3.292, 2.438], [13.775, 11.744, 0.096], [14.099, 8.782, 10.892], [9.398, 5.262, 8.364], [12.776, 13.712, 10.713], [10.571, 9.663, 5.565], [10.109, 13.908, 14.712], [12.917, 6.191, 7.022], [0.668, 10.865, 9.779], [12.932, 11.919, 8.321]]}}, "run_times": ["melt and quench on a learned NEP in LAMMPS, and an anneal on PET-MAD-S 1.6, 6 runs (100 atoms): 1,744 to 1,828 s each on 4 vCPUs (AMD EPYC).", "r²SCAN+rVV10 relaxation in VASP, 6 runs (100 atoms): 494 to 1,446 s each on 16 vCPUs (AMD EPYC, Intel Xeon).", "r²SCAN response to a field in VASP, 4 runs (100 atoms): 2,723 to 3,867 s each on 16 vCPUs (AMD EPYC).", "r²SCAN+rVV10 force constants in VASP, 4 runs (100 atoms): 747 to 1,000 s each on 16 vCPUs (AMD EPYC).", "r²SCAN+rVV10 elastic constants in VASP, 6 runs (100 atoms): 842 to 1,830 s each on 16 vCPUs (AMD EPYC, Intel Xeon).", "HSE06 levels in VASP, 4 runs (100 atoms): 179 to 280 s each on 16 vCPUs (AMD EPYC).", "r²SCAN optical spectrum in VASP, 4 runs (100 atoms): 497 to 1,348 s each on 16 vCPUs (AMD EPYC, Intel Xeon)."]}